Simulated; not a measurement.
{"formula": "LiVO2(TeO3)", "space_group": "P2_12_12_1", "property": "point defect", "of": {"defect": "interstitial H"}, "method": {"name": "HSE06 supercell at one k-point, with the atoms held where r²SCAN left them after a search in PBEsol, and corrected for its size", "program": "VASP 6.6.1, with our DFT code for the band gap and the permittivities, and pydefect 0.10.1 for the correction"}, "notes": ["Charges from +1 to −1 were calculated, in a supercell of 64 atoms whose images lie 9.8 Å apart. There, at one mean-value k-point, away from Γ, VASP relaxed eleven defect structures with PBEsol, and then, with r²SCAN, the best at each charge that the defect held. A relaxation stops, often at its first step in the second functional, once it is predicted to gain under 4 meV more in the first or 8 meV in the second, and that gain is counted. One that runs out of steps may have up to 50 meV left. The size correction (after Kumagai and Oba) uses a static permittivity of 11 to 21 by axis.", "Only its likeliest places were calculated, so a lower one may have been missed. Only the nearest neighbours are listed, so longer bonds may be left out.", "In such a compound of V, HSE06's gap may be too wide as well as too narrow, and the levels' depths err with it.", "The remaining notes are on the crystal's structure and ground state.", "In a chromate or an alkali metal's vanadate, the gap in r²SCAN can be too wide, as four were by 15 to 23% in our tests."], "caution": "The crystal's structure or ground state is in some doubt; see the notes after the results.", "structure": {"cell": {"a": 5.132, "b": 8.331, "c": 9.577}, "sites": [["Li", "4a", 0.037, 0.1195, 0.0262], ["V", "4a", 0.0419, 0.4767, 0.1482], ["Te", "4a", 0.037, 0.1845, 0.6466], ["O", "4a", 0.1589, 0.508, 0.3094], ["O", "4a", 0.1647, 0.0238, 0.5312], ["O", "4a", 0.1843, 0.6758, 0.0811], ["O", "4a", 0.2156, 0.1006, 0.8077], ["O", "4a", 0.2124, 0.3244, 0.0897]], "relaxed_in": "r²SCAN", "starting_structure": "a calculated one from the Materials Project"}, "values": {"host_band_gap_eV": 4.02, "stable_charges": [1, 0], "transition_levels": [{"charges": "+1/0", "above_valence_band_eV": 1.68, "below_conduction_band_eV": 2.34}]}, "ground_state": {"method": "r²SCAN", "program": "our DFT code", "energy_above_hull_meV_per_atom": 0, "magnetic_order": "none"}, "notes_on_the_results": {"notes": ["VASP then ran HSE06 on two of the defect's structures and on the perfect cell, with the atoms held. Those are the states that were stable in r²SCAN or might become so, and the hybrid hasn't tested any other charge. The valence-band top is the perfect cell's highest level, moved by r²SCAN's step from its k-point to the true top, and the gap of 4.0 eV is HSE06's by our DFT code. These values leave out spin–orbit coupling, which hardly changes the ground state's gap.", "As the Fermi level rises through the gap, the defect's charge goes from +1 to 0. (+1/0) lies 1.68 eV above the valence-band top and 2.34 eV below the conduction-band bottom. No negative state was found to be stable in the gap.", "Counting from the valence-band top, the study from r²SCAN's energies, in the same gap, has (+1/0) at 2.02 eV.", "At a charge of +1, it has 1 O at 0.98 Å. At a charge of 0, with one unpaired electron and 88% of the atoms' spin on one V, it has 1 O at 0.96 Å.", "The remaining notes are on the crystal's structure and ground state.", "Learned potentials relaxed some other structures of this formula and put them higher, and DFT didn't calculate them, so one may still be lower."], "on_the_method": {"known_error": "This sort of defect wasn't checked systematically, but donors' levels deeper than 0.1 eV were 0.3 eV from measured ones on average, and anion vacancies' 0.5 eV."}}, "run_times": {"this_property": ["Our DFT code, r²SCAN single point (32 atoms, 24 k-points): 14 s on 4 vCPUs (Intel Xeon).", "Our DFT code, HSE06 single point (32 atoms, 45 k-points): 3.2 min on 16 vCPUs (Intel Xeon).", "Our DFT code, r²SCAN single point with band energies (32 atoms, 54 k-points, bands at 4 k-points): 7 s on 16 vCPUs (AMD EPYC).", "Our DFT code, r²SCAN DFPT Γ-point phonons, permittivity and Born charges with their ground state (32 atoms, 24 k-points, further k-points of its own for the field's response): 2.3 min on 16 vCPUs (Intel Xeon).", "pydefect, finite-size charge corrections, 12 runs: 2 to 4 s each on 4 vCPUs (AMD EPYC), summing to 35 s.", "Its runs, timed or not, include those on the perfect crystal, and the semilocal search for the defect's structures."]}}